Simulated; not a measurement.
{"formula": "Zr2Co3Ga", "space_group": "P6_3/mmc", "property": "orbital make-up of the electronic states", "method": {"name": "r²SCAN, with Löwdin's projections of the states", "program": "our DFT code", "known_error": "In our tests on 61 crystals, our DFT code and VASP agreed within 0.05 eV on a centre and 1 point on a share nine times in ten, but another choice of orbitals often changes a share by 10 to 60% of itself, and typically moves a centre by 0.1 eV, or by 0.3 for an early metal's d and 0.7 for a metal's p."}, "notes": ["Our DFT code projects the states on free atoms' orbitals, made orthogonal by Löwdin's method, and our own script averages over energy, so counts and shares are approximate.", "A shell's centre is the mean energy of the middle 80% of its filled states, over all its element's atoms, and its marks are the means around their 10% and 90% points. Its count includes its share of the bonds, so a formally empty shell has one too.", "Energies are from the Fermi level, and states are counted down to −12 eV, or −17 for Zr 4d, Ga 4s and Ga 4p. A shell may have gaps between its marks, so its centre is a mean and needn't be a level. Weight in a distant band can pull a mark far out, and the centre too.", "Densities of states are of both spins, and are converged to about 5%, except beside narrow peaks and in dips. Those at the Fermi level are averaged over about 0.1 eV, so beside a steep edge they take in its tail.", "The rest of the states lies in shells that aren't named, such as most elements' outer s, or in no orbital, as between the atoms. Most metals' empty p shells aren't projected on, so their neighbours' counts and shares take in part of that weight.", "The remaining notes are on the crystal's structure and ground state.", "r²SCAN puts the magnetic metals Cr, Fe and Co too low in energy beside many of their compounds, so one that has been made can seem unstable, most of all where that element is among its competing phases.", "r²SCAN can give a metal moments that are too large, or that the real one lacks, and can choose the wrong order."], "structure": {"cell": {"a": 4.969, "c": 8.243}, "sites": [["Zr", "4f", "1/3", "2/3", 0.0708], ["Co", "6h", 0.8263, 0.6526, 0.25], ["Ga", "2a", 0, 0, 0]], "relaxed_in": "r²SCAN", "starting_structure": "a calculated one from the Materials Project"}, "values": {"filled_shells": {"Zr 4d": {"electrons_per_atom": 3.2, "centre_eV": -2.33, "lower_mark_eV": -5.0, "upper_mark_eV": -0.4}, "Co 3d": {"electrons_per_atom": 7.7, "centre_eV": -2.64, "lower_mark_eV": -4.2, "upper_mark_eV": -1.0}, "Ga 4s": {"electrons_per_atom": 1.2, "centre_eV": -7.38, "lower_mark_eV": -8.7, "upper_mark_eV": -3.1}, "Ga 4p": {"electrons_per_atom": 2.8, "centre_eV": -3.08, "lower_mark_eV": -5.7, "upper_mark_eV": -0.6}}, "states_at_the_fermi_level_per_eV_per_atom": 0.49, "mean_states_per_eV_per_atom_in_ranges_from_the_fermi_level": {"−1.5 to 0 eV": 0.75, "−0.3 to 0 eV": 0.8, "0 to 0.3 eV": 0.73, "0 to 1.5 eV": 1.11}, "shares_at_the_fermi_level_percent": {"Co 3d": 48, "Zr 4d": 37, "Ga 4p": 6, "the rest": 9}, "states_at_the_fermi_level_per_eV_per_atom_of_its_element": {"Zr 4d": 0.54, "Co 3d": 0.46, "Ga 4s": 0.008, "Ga 4p": 0.18}}, "ground_state": {"method": "r²SCAN", "program": "our DFT code", "energy_above_hull_meV_per_atom": 44, "magnetic_order": "antiferromagnetic"}, "notes_on_the_results": {"notes": ["Within 1.5 eV of the Fermi level the density of states, per eV and atom and averaged over about 0.1 eV, is highest (1.69) at +0.85 eV. It stays above half of that from +0.18 to +1.18 eV. Within 1.5 eV of the Fermi level it is lowest (0.43) at the upper end of that range."]}, "run_times": {"this_property": ["Our DFT code, r²SCAN single point with density of states (12 atoms, 320 k-points, 1,800-point k-mesh for the density of states, spin-polarised): 76 s on 16 vCPUs (AMD EPYC)."]}}